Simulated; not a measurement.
{"formula": "SrZnAs2O7", "space_group": "P2_1/c", "property": "orbital make-up of the electronic states", "method": {"name": "r²SCAN, with Löwdin's projections of the states", "program": "our DFT code", "known_error": "In our tests on 61 crystals, our DFT code and VASP agreed within 0.05 eV on a centre and 1 point on a share nine times in ten, but another choice of orbitals often changes a share by 10 to 60% of itself, and typically moves a centre by 0.1 eV, or by 0.3 for an early metal's d and 0.7 for a metal's p."}, "notes": ["Our DFT code projects the states on free atoms' orbitals, made orthogonal by Löwdin's method, and our own script averages over energy, so counts and shares are approximate.", "A shell's centre is the mean energy of the middle 80% of its filled states, over all its element's atoms, and its marks are the means around their 10% and 90% points. Its count includes its share of the bonds, so a formally empty shell has one too.", "What a shell has below the lowest energy that is counted, as in the 2s bands of N, O and F, is left out, so its count can be short.", "In our tests against measurement (in arXiv:1505.05245 and arXiv:2007.11150), r²SCAN put the d states of Zn and Cd 1.6 to 3.2 eV too high.", "Energies are from the valence-band top, and states are counted down to −12 eV, or −17 for Zn 3d and As 4s. A shell may have gaps between its marks, so its centre is a mean and needn't be a level. Weight in a distant band can pull a mark far out, and the centre too.", "The shares of the highest filled and the lowest empty state are means over any states that are degenerate with them. Those within 0.3 eV can differ, since a flatter band nearby can outweigh that state.", "The empty d shell of Sr is projected on for the shares, and not for the counts.", "The d shell of Sr is wide enough to take in part of the neighbours' states, so its weight in the filled states can be too high.", "The remaining notes are on the crystal's structure and ground state.", "The gap in r²SCAN is typically 20 to 30% too narrow, by our tests."], "caution": "Some of these results are doubtful; see the notes after them.", "structure": {"cell": {"a": 5.528, "b": 8.341, "c": 14.142, "beta": 111.89}, "sites": [["Sr", "4e", 0.0098, 0.17, 0.2185], ["Zn", "4e", 0.2719, 0.6437, 0.6099], ["As", "4e", 0.3417, 0.1941, 0.0142], ["As", "4e", 0.4166, 0.0233, 0.6616], ["O", "4e", 0.0979, 0.1725, 0.9009], ["O", "4e", 0.1737, 0.0463, 0.7023], ["O", "4e", 0.279, 0.0984, 0.1076], ["O", "4e", 0.3086, 0.6178, 0.7661], ["O", "4e", 0.3172, 0.1005, 0.5376], ["O", "4e", 0.3516, 0.6551, 0.4757], ["O", "4e", 0.4984, 0.1669, 0.3472]], "relaxed_in": "r²SCAN", "starting_structure": "a calculated one from the Materials Cloud three-dimensional crystals database, as copied in the data set Massive Atomic Diversity"}, "values": {"filled_shells": {"Zn 3d": {"electrons_per_atom": 9.9, "centre_eV": -3.83, "lower_mark_eV": -5.0, "upper_mark_eV": -1.7}, "As 4s": {"electrons_per_atom": 0.5, "centre_eV": -8.5, "lower_mark_eV": -9.5, "upper_mark_eV": -6.1}, "As 4p": {"electrons_per_atom": 1.2, "centre_eV": -4.63, "lower_mark_eV": -6.5, "upper_mark_eV": -2.3}, "O 2p": {"electrons_per_atom": 5.1, "centre_eV": -2.32, "lower_mark_eV": -5.9, "upper_mark_eV": -0.5}}, "shares_within_0.3_eV_of_the_valence_band_top_percent": {"O 2p": 82, "Zn 3d": 14, "Sr 4d": 1, "the rest": 2}, "shares_within_0.3_eV_of_the_conduction_band_bottom_percent": {"O 2p": 19, "As 4s": 19, "As 4p": 1, "Sr 4d": 1, "the rest": 60}, "shares_of_the_highest_filled_state_percent": {"O 2p": 82, "Zn 3d": 15, "Sr 4d": 1, "the rest": 2}, "shares_of_the_lowest_empty_state_percent": {"As 4s": 18, "O 2p": 16, "As 4p": 1, "the rest": 65}}, "ground_state": {"method": "r²SCAN", "program": "our DFT code", "energy_above_hull_meV_per_atom": 0, "magnetic_order": "none"}, "notes_on_the_results": {"notes": ["The rest of the states lies in shells that aren't named, such as most elements' outer s, or in no orbital, as between the atoms. At the conduction-band bottom it is so large that the named shells are a poor description. Most metals' empty p shells aren't projected on, so their neighbours' counts and shares take in part of that weight."]}, "run_times": {"this_property": ["Our DFT code, r²SCAN single point with density of states, 2 runs (44 atoms, 45 k-points, 350-point k-mesh for the density of states): 2.1 to 2.3 min each on 16 vCPUs (AMD EPYC).", "Of these, the runs added for the analysis of the shells (methods run: r²SCAN) used 36 vCPU-minutes.", "Of these, the runs added for the analysis of the band edges (methods run: r²SCAN) used 34 vCPU-minutes.", "A calculation may also rest on runs that weren't added for it."]}}